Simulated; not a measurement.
{"formula": "ZrTe", "space_group": "P4/nmm", "property": "electric field gradients and quadrupole couplings", "method": {"name": "r²SCAN+rVV10", "program": "dft", "known_error": "In our tests on 74 crystals, 83 quadrupole couplings of various elements lay typically 10% from the measured ones, and within 25% four times in five, though small ones can be far off."}, "notes": ["The gradients are for atoms at rest. Vzz is the tensor's principal value of largest size. A coupling is the size of eQVzz/h, for the isotope's tabulated quadrupole moment Q (Stone, IAEA, INDC(NDS)-0833, 2021).", "Spin–orbit coupling is left out, which can move the gradients at and beside Te. In our tests it moved some heavy elements' by next to nothing, and Bi's in Bi₂Se₃ by over half."], "caution": "Some of these results are doubtful; see the notes after them.", "structure": {"origin_choice": 2, "cell": {"a": 3.788, "c": 7.05}, "sites": [["Zr", "2c", 0.25, 0.25, 0.1295], ["Te", "2c", 0.25, 0.25, 0.6986]], "relaxed_in": "r²SCAN+rVV10", "starting_structure": "a calculated one from the Alexandria database"}, "values": {"sites": {"Zr": {"Vzz_1e21_V_per_m2": 3.22, "asymmetry": 0.0, "Vzz_axis": "along c (towards a neighbouring Te)", "isotope": "91Zr", "quadrupole_coupling_size_MHz": 13.7, "highest_NQR_line_MHz": 4.11}, "Te": {"Vzz_1e21_V_per_m2": 9.79, "asymmetry": 0.0}}}, "ground_state": {"method": "r²SCAN+rVV10", "program": "dft", "energy_above_hull_meV_per_atom": 54, "magnetic_order": "none"}, "notes_on_the_results": {"notes": ["At Te, a coarser mesh of k-points may change the gradient by up to a quarter, or by 0.04 × 10²¹ V/m² where it is small.", "The remaining notes are on the crystal's structure and ground state.", "The crystal lies 54 meV per atom above another structure of this formula, a measured one (COD 1541211) in space group P-6m2."]}, "run_times": {"this_property": ["r²SCAN+rVV10 single point with electric field gradients, 2 runs (4 atoms): 8 s (3,600 k-points) and 14 s (9,702 k-points) on 16 vCPUs (AMD EPYC)."]}}